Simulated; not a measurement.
{"formula": "CaAgTi(PO4)3", "space_group": "R3c", "property": "magnetic ground state among collinear orders", "method": {"name": "r²SCAN", "program": "dft", "known_error": "On insulators without a U in our tests, it told rightly whether a magnet has a net moment or is an antiferromagnet in 124 of 135, missed measured ordered moments by 0.4 μB on average, and gave an order to 9 of 22 that really have none. Its competing phases and elements may have used any of our builds. Put on one zero, their energies agreed within 0.13 meV per atom in nine of ten, but about one magnetic run in fifty ended in another state."}, "notes": ["The moments are spins alone, and a site's is that within a sphere whose radius is about 0.4 of its atom's shortest bond.", "A label such as O1 counts that element's sites, in the structure's order."], "caution": "Some of these results are doubtful; see the notes after them.", "structure": {"cell": {"a": 8.716, "c": 21.679}, "sites": [["Ag", "6a", 0, 0, 0.0012], ["Ca", "6a", 0, 0, 0.1462], ["Ti", "6a", 0, 0, 0.2978], ["P", "18b", 0.008, 0.2993, 0.4007], ["O", "18b", 0.0005, 0.1854, 0.0665], ["O", "18b", 0.0138, 0.1918, 0.3444], ["O", "18b", 0.1281, 0.444, 0.1284], ["O", "18b", 0.1841, 0.4786, 0.3996]], "relaxed_in": "r²SCAN", "starting_structure": "a calculated one from the Materials Project"}, "values": {"magnetic_order": "antiferromagnetic", "kind_of_order_is_decided_in_this_method": false, "net_moment_μB_per_formula_unit": 0.0, "site_moments_μB": {"Ag": [0.73, -0.73], "O1": [0.07, -0.07], "O3": [0.1, -0.1]}, "list_of_orders": [{"order": "the ground state's order (spins opposed in all of the Ag–Ag pairs at 6.20 Å)", "energy_meV_per_magnetic_atom": -159}, {"order": "spins opposed in half of the Ag–Ag pairs at 6.20 Å", "energy_meV_per_magnetic_atom": -83}, {"order": "spins opposed in 1/3 of the Ag–Ag pairs at 6.20 Å", "energy_meV_per_magnetic_atom": -46}, {"order": "parallel spins", "energy_meV_per_magnetic_atom": 0}]}, "ground_state": {"method": "r²SCAN", "program": "dft", "energy_above_hull_meV_per_atom": 100}, "notes_on_the_results": {"notes": ["By their coarse meshes of k-points, the list's energies can be several meV off.", "The magnetic order is undecided, since the states that were compared may fill their orbitals differently. The values are for the one that ends lowest. Spins are opposed in all of the Ag–Ag pairs at 6.19 Å and in none at 8.72 Å. The spins form alternating (001) layers, 3.6 Å apart.", "This is the lowest state found from 12 collinear starts. The list's distances and energies, per Ag, are from rougher runs with fewer k-points, on the structure relaxed from parallel spins. With the two compared states relaxed and with the full k-points, this state lies 167 meV per Ag below parallel spins. The list leaves out the state without moments, which lies at +0.2. In the list, the state at 0 is a metal.", "Parallel spins weren't found with it split alike, so the difference between the two isn't a coupling of spins alone.", "Without a U, the gap in r²SCAN of a compound with moments on an open d shell can be several times too narrow."]}}